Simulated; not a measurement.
{"formula": "VRhPdAu", "space_group": "P4mm", "property": "orbital make-up of the electronic states", "method": {"name": "r²SCAN, with Löwdin's projections of the states", "program": "our DFT code", "known_error": "In our tests on 61 crystals, our DFT code and VASP agreed within 0.05 eV on a centre and 1 point on a share nine times in ten, but another choice of orbitals often changes a share by 10 to 60% of itself, and typically moves a centre by 0.1 eV, or by 0.3 for an early metal's d and 0.7 for a metal's p."}, "notes": ["Our DFT code projects the states on free atoms' orbitals, made orthogonal by Löwdin's method, and our own script averages over energy, so counts and shares are approximate.", "A shell's centre is the mean energy of the middle 80% of its filled states, over all its element's atoms, and its marks are the means around their 10% and 90% points. Its count includes its share of the bonds, so a formally empty shell has one too.", "Energies are from the Fermi level, and states are counted down to −12 eV, or −17 for V 3d. A shell may have gaps between its marks, so its centre is a mean and needn't be a level. Weight in a distant band can pull a mark far out, and the centre too.", "Densities of states are of both spins, and are converged to about 5%, except beside narrow peaks and in dips. Those at the Fermi level are averaged over about 0.1 eV, so beside a steep edge they take in its tail.", "The rest of the states lies in shells that aren't named, such as most elements' outer s, or in no orbital, as between the atoms. Most metals' empty p shells aren't projected on, so their neighbours' counts and shares take in part of that weight.", "These states are calculated without spin–orbit coupling, which would split Au 5d.", "The remaining notes are on the crystal's structure and ground state.", "r²SCAN can give a metal moments that are too large, or that the real one lacks, and can choose the wrong order."], "caution": "The crystal's structure or ground state is in some doubt; see the notes after the results.", "values": {"filled_shells": {"V 3d": {"electrons_per_atom": 3.7, "centre_eV": -2.31, "lower_mark_eV": -4.6, "upper_mark_eV": -0.3}, "Rh 4d": {"electrons_per_atom": 8.3, "centre_eV": -2.89, "lower_mark_eV": -5.0, "upper_mark_eV": -1.0}, "Pd 4d": {"electrons_per_atom": 9.3, "centre_eV": -3.17, "lower_mark_eV": -5.1, "upper_mark_eV": -1.4}, "Au 5d": {"electrons_per_atom": 9.7, "centre_eV": -4.33, "lower_mark_eV": -6.0, "upper_mark_eV": -2.0}}, "states_at_the_fermi_level_per_eV_per_atom": 0.67, "mean_states_per_eV_per_atom_in_ranges_from_the_fermi_level": {"−1.5 to 0 eV": 0.88, "−0.3 to 0 eV": 0.7, "0 to 0.3 eV": 0.67, "0 to 1.5 eV": 0.87}, "shares_at_the_fermi_level_percent": {"V 3d": 41, "Rh 4d": 22, "Pd 4d": 11, "Au 5d": 6, "the rest": 19}, "states_at_the_fermi_level_per_eV_per_atom_of_its_element": {"V 3d": 1.1, "Rh 4d": 0.58, "Pd 4d": 0.3, "Au 5d": 0.17}}, "structure": {"cell": {"a": 2.794, "c": 7.676}, "sites": [["V", "1a", 0, 0, 0], ["Rh", "1b", 0.5, 0.5, 0.2061], ["Pd", "1b", 0.5, 0.5, 0.7611], ["Au", "1a", 0, 0, 0.4851]], "relaxed_in": "r²SCAN", "starting_structure": "a calculated one from the Alexandria database"}, "ground_state": {"method": "r²SCAN", "program": "our DFT code", "energy_above_hull_meV_per_atom": 48, "magnetic_order": "antiferromagnetic", "kind_of_order_is_decided_in_this_method": false}, "notes_on_the_results": {"notes": ["Within 1.5 eV of the Fermi level the density of states, per eV and atom and averaged over about 0.1 eV, is highest (1.47) at the lower end of that range. Within 1.5 eV of the Fermi level it is lowest (0.65) at +0.10 eV.", "The remaining notes are on the crystal's structure and ground state.", "The magnetic order is undecided, since the lowest states are too close to rank with confidence."]}, "run_times": {"this_property": ["Our DFT code, r²SCAN single point with density of states (8 atoms, 507 k-points, 2,645-point k-mesh for the density of states, spin-polarised): 34 s on 16 vCPUs (AMD EPYC)."]}}